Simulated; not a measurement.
{"formula": "Hf3Ti3CoAs2", "space_group": "P-62m", "property": "relaxed structure and formation energy", "method": {"name": "r²SCAN", "program": "dft", "known_error": "On compounds other than oxides and halides in our tests, it missed measured formation enthalpies by 0.06 eV per atom and volumes by 1.6% on average. Its competing phases and elements may have used any of our builds. Put on one zero, their energies agreed within 0.13 meV per atom in nine of ten, but about one magnetic run in fifty ended in another state."}, "notes": ["A learned potential took the relaxation's first steps, and DFT finished it. No distortion of lower symmetry was looked for, except any that an order of spins or orbitals brings, so the crystal may be unstable against one.", "The values with spin–orbit coupling rest on a further run, with no atom moved. All the others leave it out.", "The hull is built from a list of measured and predicted phases of these elements, in the same method. Most of those were relaxed by a learned potential and then loosely by DFT, which in a few left the potential's cell as it was.", "In our tests the cohesive energies of 22 transition metals missed by 0.4 eV per atom on average, and a compound carries its elements' errors in proportion.", "The states at the Fermi level are averaged over about 0.1 eV.", "Our list of phases has no other structure of this formula, so none was compared.", "r²SCAN puts the magnetic metals Cr, Fe and Co too low in energy beside many of their compounds, so one that has been made can seem unstable, most of all where that element is among its competing phases. In our tests, the formation energies of CoSb, Co₂P, Zr₂Co, HfCo₂, FeGe, FeSi and Cr₃Si lay about 0.1 to 0.2 eV per atom above measured ones, but those of Pt's alloys with Cr or Fe (CrPt₃, FePt, FePt₃ and Fe₃Pt) lay about as far below."], "values": {"formation_energy_eV_per_atom": -0.751, "energy_above_hull_meV_per_atom": 13, "cohesive_energy_eV_per_atom": 5.6, "band_gap_eV": 0.0, "states_at_fermi_level_per_eV_per_atom": 0.76, "unenhanced_sommerfeld_coefficient_mJ_per_K2_per_mol_of_atoms": 1.79, "density_g_per_cm3": 9.66, "volume_Å3_per_atom": 16.95, "magnetic_order": "none", "formation_energy_with_spin_orbit_eV_per_atom": -0.752, "band_gap_with_spin_orbit_eV": 0.0, "states_at_fermi_level_with_spin_orbit_per_eV_per_atom": 0.76, "dimensions_of_bonding": 3, "is_polar": false, "nearest_neighbours_Å": {"Ti–Co": 2.44, "Ti–As": 2.76, "Hf–As": 2.77}, "neighbours": {"Hf": "4 As at 2.77 Å, 1 Co at 2.90 Å, 6 Ti (2 at 3.05 and 4 at 3.06 Å) and 6 Hf (2 at 3.47 and 4 at 3.74 Å)", "Ti": "2 Co at 2.44 Å (91° apart), 2 As at 2.76 Å, 4 Ti (2 at 2.97 and 2 at 3.47 Å) and 6 Hf (2 at 3.05 and 4 at 3.06 Å)", "Co": "6 Ti at 2.44 Å and 3 Hf at 2.90 Å", "As": "3 Ti at 2.76 Å and 6 Hf at 2.77 Å"}, "shortest_distances_of_other_pairs_Å": {"Co–Co": 3.47}, "lowest_mixture_of_other_formulas": [{"formula": "HfTi2As", "space_group": "Cmcm", "share_of_atoms": 0.444, "formation_energy_eV_per_atom": -0.766, "structure_is_from": "Alexandria"}, {"formula": "HfTiAs", "space_group": "Pnma", "share_of_atoms": 0.333, "formation_energy_eV_per_atom": -0.995, "structure_is_from": "OQMD"}, {"formula": "HfCo", "space_group": "Pm-3m", "share_of_atoms": 0.222, "formation_energy_eV_per_atom": -0.412, "structure_is_from": "the Materials Project"}], "energy_above_that_mixture_meV_per_atom": 13}, "structure": {"cell": {"a": 7.123, "c": 3.471}, "sites": [["Hf", "3f", 0.4067, 0, 0], ["Ti", "3g", 0.7589, 0, 0.5], ["Co", "1a", 0, 0, 0], ["As", "2d", "1/3", "2/3", 0.5]], "relaxed_in": "r²SCAN", "before_relaxation": {"source": "a calculated one from the Open Quantum Materials Database", "space_group": "P-62m", "cell": {"a": 7.144, "c": 3.471}, "sites": [["Hf", "3f", 0.406, 0, 0], ["Ti", "3g", 0.7585, 0, 0.5], ["Co", "1a", 0, 0, 0], ["As", "2d", "1/3", "2/3", 0.5]]}}, "notes_on_the_results": {"notes": ["Through its 4 As, Hf shares edges with 6 Hf, and corners with 8 Hf (Hf–As–Hf 134°). That count leaves out Ti and Co.", "The formation energy is relative to hcp Hf, ω-Ti (lower in r²SCAN than its usual form), ferromagnetic fcc Co (lower in r²SCAN than its usual form) and black As (not its usual form).", "No lower state came from starting with parallel or opposed spins."]}, "run_times": {"relaxation_and_ground_state": ["The learned potential PET-OMat, first guess at the structure, which DFT may not use (9 atoms): 12 s on 4 vCPUs (Intel Xeon).", "r²SCAN single point, 10 runs: from 15 s (9 atoms, 250 k-points, light settings) to 69 s (18 atoms, 5×5×5 k-mesh, spin-polarised, light settings) on 4 vCPUs (AMD EPYC), summing to 5.8 min.", "r²SCAN single point, 5 runs (18 atoms, spin-polarised, light settings): from 40 s to 58 s (both of those: 180 k-points) on 16 vCPUs (AMD EPYC), summing to 4.1 min.", "r²SCAN relaxation (9 atoms, 297 k-points, 6 steps): 51 s on 4 vCPUs (AMD EPYC).", "r²SCAN relaxation (9 atoms, 686 k-points, 5 steps): 14 s on 16 vCPUs (AMD EPYC).", "r²SCAN single point with band energies (9 atoms, 396 k-points, bands at 140 k-points): 17 s on 16 vCPUs (AMD EPYC).", "r²SCAN single point with density of states (9 atoms, 144 k-points, 1,152-point k-mesh for the density of states): 26 s on 4 vCPUs (AMD EPYC).", "r²SCAN+SOC single point with density of states (9 atoms, 144 k-points, 1,152-point k-mesh for the density of states): 23 s on 16 vCPUs (AMD EPYC).", "Together these used 1.8 vCPU-hours."]}}